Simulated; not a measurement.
{"formula": "Tl2HoInI6", "space_group": "R3", "property": "refractive index and optical absorption", "method": {"name": "r²SCAN+rVV10 by independent particles, moved to HSE06's gap, without excitons, local fields, phonons or spin–orbit coupling", "program": "our DFT code", "known_error": "We have no test with 4f electrons held in the core, and in our tests on 54 other crystals with direct gaps over 1.2 eV, it missed the refractive index measured below the gap by 3% on average."}, "notes": ["If p, d or f levels of Tl and I form a band edge, spin–orbit coupling mixes them, which can brighten a weak or forbidden transition, though not one that parity forbids. The 4f electrons of Ho are held in the core, so every transition from or to them is missing, and the real crystal can absorb light below these onsets.", "The onsets share the error of HSE06's gap. In our tests on six semiconductors with 4f electrons in the core, HSE06's gap was narrower than the measured one, mostly an edge of absorption, by 0.35 eV on average and by up to 0.6.", "In our tests on five halides of Tl or Pb, HSE06's gap with the coupling was 0.4 to 1.0 eV narrower than the measured one.", "Coordinates of k are in the reciprocal axes of the conventional cell.", "The remaining notes are on the crystal's structure and ground state.", "Ho is calculated as trivalent, with its 4f electrons held in the core, so their moment and levels are left out. Its PAW file is pslibrary's, regenerated with an added f projector that was set by agreement with VASP.", "The gap in r²SCAN+rVV10 is usually too narrow, but the 4f levels that are left out, above all Pr's and Tb's, can really lie inside a wide gap, and make the real one narrower still.", "With spin–orbit coupling a gap in r²SCAN+rVV10 is usually too narrow, so it needn't be nearer the real one than the gap without.", "The ground state's values with spin–orbit coupling are our DFT code's without it, plus the changes that VASP finds in r²SCAN, since our DFT code can't add it with our PAW files that hold 4f electrons in the core."], "caution": "Some of these results are doubtful; see the notes after them.", "values": {"refractive_index_at_long_wavelengths": 2.21, "electronic_permittivity": 4.9, "refractive_index_at_589_nm": 2.36, "refractive_index_at_589_nm_by_polarisation": {"across c": 2.39, "along c": 2.3}, "birefringence_at_long_wavelengths": 0.074, "birefringence_at_589_nm": 0.093, "abbe_number": 10, "onset_of_direct_absorption_at_1_per_μm_eV": 3.28, "onset_above_band_gap_eV": 0.15, "onset_of_direct_absorption_at_10_per_μm_eV": 3.39, "direct_absorption_at_589_nm_per_μm": 0, "efficiency_of_an_ideal_solar_cell_0.5_μm_thick_by_direct_absorption_percent": 2.3}, "structure": {"cell": {"a": 8.577, "c": 20.753}, "sites": [["Tl", "3a", 0, 0, 0], ["Tl", "3a", 0, 0, 0.4787], ["Ho", "3a", 0, 0, 0.6907], ["In", "3a", 0, 0, 0.2011], ["I", "9b", 0.0221, 0.4029, 0.4376], ["I", "9b", 0.0602, 0.6818, 0.2697]], "relaxed_in": "r²SCAN+rVV10", "starting_structure": "a calculated one from the Alexandria database"}, "ground_state": {"method": "r²SCAN+rVV10", "program": "our DFT code", "energy_above_hull_meV_per_atom": 49, "magnetic_order_without_4f_moments": "none"}, "notes_on_the_results": {"notes": ["Every transition is moved up by 0.47 eV, which makes the least direct gap 3.25 eV, as in HSE06. The band gap in HSE06 is 3.13 eV, and without phonons nothing is absorbed between the two.", "The transition across r²SCAN+rVV10's least direct gap, at the zone-boundary point k = (0, 0, 1.5), is weak: its Kane energy 2|p|²/m is 0.08 eV, as a mean over polarisations (0.00 across c and 0.25 along c). The first transition at that point whose mean Kane energy is 1 eV or more lies 0.09 eV higher.", "The polarisations' onsets lie close together: their spread, from where one reaches 1 per μm to where all do, is 0.03 eV.", "Up to 10 eV, the mean ε₂, smoothed by 0.1 eV, has peaks of 3.3 at 3.6 eV, 8.9 at 5.0 eV and 3.6 at 8.7 eV.", "Sunlight (AM1.5G) offers 1.3 mA/cm² above the band gap of 3.13 eV, of which a film 500 nm thick on a mirror, with no reflection at its front, absorbs 0.9 by direct transitions. With only the radiative loss of a perfect absorber with that gap, a film's efficiency would be 2.3%.", "Spin–orbit coupling, which is left out, narrows the least direct gap by an estimated 0.19 eV, and may move the onsets by as much.", "The remaining notes are on the crystal's structure and ground state.", "The ground state's band edges weren't searched for again with spin–orbit coupling, so its gap with that may be too wide."]}, "run_times": {"this_property": ["Our DFT code, HSE06 single point with band energies (10 atoms, 3×3×3 k-mesh, bands at 4 k-points): 2.8 min on 16 vCPUs (Intel Xeon).", "Our DFT code, r²SCAN+rVV10 single point with independent-particle optics (10 atoms, 50 k-points, 154 bands, k·p interpolation between the k-points): 2.2 min on 4 vCPUs (Intel Xeon).", "Our DFT code, r²SCAN+rVV10 single point with independent-particle optics (10 atoms, 50 k-points, 1 k-point for the optics, 33 empty bands): 87 s on 4 vCPUs (Intel Xeon).", "Together these used 59 vCPU-minutes."]}}